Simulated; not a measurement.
{"formula": "Cs3PdBr5", "space_group": "P4/mbm", "property": "band gap", "method": {"name": "HSE06, without phonons or spin–orbit coupling, but for the values that name the coupling", "program": "dft", "known_error": "In our tests on nine compounds of Pd, Pt or Ir without moments, none an oxide, fluoride or chloride, HSE06 missed the measured gap by 0.3 eV on average, either way."}, "notes": ["HSE06's band edges were sought on its k-mesh, at points where the ground state's bands lie at or near their edges, and where its own levels pointed to a narrower gap. So a place that symmetry doesn't fix is usually taken from those bands, and is only rough.", "Coordinates of k are in the reciprocal axes of the conventional cell."], "structure": {"cell": {"a": 9.251, "c": 8.104}, "sites": [["Cs", "2a", 0, 0, 0], ["Cs", "4h", 0.1625, 0.6625, 0.5], ["Pd", "2d", 0, 0.5, 0], ["Br", "2b", 0, 0, 0.5], ["Br", "8k", 0.3645, 0.8645, 0.2084]], "relaxed_in": "r²SCAN+rVV10", "starting_structure": "a calculated one from the Alexandria database"}, "values": {"band_gap_eV": 2.89, "gap_type": "indirect", "valence_top_at": "M", "conduction_bottom_at": "near k = (0.37, 0.3, 0.5)", "least_direct_gap_eV": 2.94, "least_direct_gap_at": "near k = (0.2, 0.2, 0.4)", "band_gap_with_spin_orbit_eV": 2.8}, "ground_state": {"method": "r²SCAN+rVV10", "program": "dft", "energy_above_hull_meV_per_atom": 26, "band_gap_eV": 1.86, "magnetic_order": "none"}, "notes_on_the_results": {"notes": ["The gap with spin–orbit coupling is HSE06's, less the 0.09 eV that the coupling takes from the gap in r²SCAN on this structure."]}, "run_times": {"this_property": ["HSE06 single point with band energies (18 atoms, 3×3×3 k-mesh, bands at 8 k-points): 50 s on 32 vCPUs (Intel Xeon).", "r²SCAN single point, 2 runs (18 atoms): 20 s (3×3×3 k-mesh) and 26 s (54 k-points) on 4 vCPUs (Intel Xeon).", "r²SCAN single point with band energies, 3 runs (18 atoms, 3×3×3 k-mesh): from 14 s (bands at 27 k-points) to 18 s (bands at 85 k-points) on 16 vCPUs (AMD EPYC), summing to 48 s.", "r²SCAN+SOC single point with band energies (18 atoms, 3×3×3 k-mesh, with a search for the band edges over many further k-points): 21 s on 16 vCPUs (Intel Xeon).", "Together these used 48 vCPU-minutes.", "Of these, the runs added for a study of the band edges with spin–orbit coupling (methods run: r²SCAN, r²SCAN+SOC) used 21 vCPU-minutes.", "A calculation may also rest on runs that weren't added for it."]}}